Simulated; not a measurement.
{"formula": "Cs2Ce2PaSe6", "space_group": "C2/m", "property": "relaxed structure and formation energy", "method": {"name": "r²SCAN+rVV10", "program": "dft", "known_error": "On compounds of Pa to Cm in our tests, with or without rVV10, it missed over 50 measured formation enthalpies by 0.07 to 0.08 eV per atom and 147 volumes by 2.2% on average. Its competing phases and elements may have used any of our builds. Put on one zero, their energies agreed within 0.13 meV per atom in nine of ten, but about one magnetic run in fifty ended in another state."}, "notes": ["A learned potential took the relaxation's first steps, and DFT finished it. No distortion of lower symmetry was looked for, except any that an order of spins or orbitals brings, so the crystal may be unstable against one.", "The values with spin–orbit coupling rest on a further run, with no atom moved and the spins started along c. All the others leave it out. With Pa to Cm we haven't tested the coupling's effect on the formation energy against measurement, and it can differ much between functionals and between programs.", "The hull is built from a list of measured and predicted phases of these elements, in the same method. Most of those were relaxed by a learned potential and then loosely by DFT, which in a few left the potential's cell as it was.", "In our tests the cohesive energies of Th to Cm missed by up to 1 eV per atom.", "A label such as Se1 counts that element's sites, in the structure's order.", "The formation energy is relative to bcc Cs, fcc Ce, tetragonal Pa and trigonal Se.", "Our list of phases has no other structure of this formula, so none was compared.", "Few compounds of Pa have been made, so a missing competing phase is likelier than usual.", "r²SCAN leaves the 4f electron of trivalent Ce at the Fermi level, which can make an insulator a metal. A partly filled 4f shell has several states in r²SCAN, and a calculation can end in one that is up to 0.1 eV per atom above the lowest.", "A partly filled 5f shell has several states in r²SCAN, and a calculation can end in one that is up to 0.1 eV per atom above the lowest, with another gap and another ranking of the magnetic orders.", "The moments on protactinium are the spins alone, without the orbital moment, which opposes the spin and is usually as large or larger. The real moments on protactinium, and their order, may be quite different, or they may vanish.", "Protactinium has no stable isotope, so this crystal is radioactive.", "With spin–orbit coupling a gap in r²SCAN+rVV10 is usually too narrow, so it needn't be nearer the real one than the gap without.", "r²SCAN+rVV10 can choose the wrong magnetic order, or give one to a crystal that really has none.", "The moment on Ce is the spin alone, without the orbital moment, which opposes the spin and is usually larger."], "caution": "Some of these results are doubtful; see the notes after them.", "structure": {"cell": {"a": 7.498, "b": 12.931, "c": 8.81, "beta": 106.78}, "sites": [["Cs", "4g", 0, 0.17, 0], ["Ce", "4h", 0, 0.3338, 0.5], ["Pa", "2c", 0, 0, 0.5], ["Se", "4i", 0.2573, 0, 0.3134], ["Se", "8j", 0.2242, 0.1613, 0.6865]], "relaxed_in": "r²SCAN+rVV10", "before_relaxation": {"source": "a calculated one from the Alexandria database", "space_group": "C2/m", "cell": {"a": 7.503, "b": 12.922, "c": 8.937, "beta": 106.53}, "sites": [["Cs", "4g", 0, 0.1695, 0], ["Ce", "4h", 0, 0.3338, 0.5], ["Pa", "2c", 0, 0, 0.5], ["Se", "4i", 0.2569, 0, 0.316], ["Se", "8j", 0.2228, 0.1608, 0.684]]}}, "values": {"formation_energy_eV_per_atom": -1.914, "energy_above_hull_meV_per_atom": 15, "cohesive_energy_eV_per_atom": 4.94, "band_gap_eV": 0.75, "gap_is_direct": false, "least_direct_gap_eV": 0.92, "density_g_per_cm3": 5.08, "volume_Å3_per_atom": 37.18, "magnetic_order": "ferrimagnetic", "kind_of_order_is_decided_in_this_method": false, "net_moment_μB_per_formula_unit": 1.0, "formation_energy_with_spin_orbit_eV_per_atom": -1.912, "band_gap_with_spin_orbit_eV": 0.5, "dimensions_of_bonding": 3, "is_polar": false, "nearest_neighbours_Å": {"Pa–Se": 2.87, "Ce–Se": 2.98, "Cs–Se": 3.62}, "neighbours": {"Cs": "6 Se (2 at 3.62, 2 at 3.63 and 2 at 3.66 Å)", "Ce": "6 Se (4 at 2.98 and 2 at 2.99 Å) [CeSe₆ octahedron, angles 83 to 95°]", "Pa": "6 Se (2 at 2.87 and 4 at 2.88 Å) [PaSe₆ octahedron]", "Se1": "1 Pa at 2.87 Å, 2 Ce at 2.98 Å and 2 Cs at 3.62 Å", "Se2": "1 Pa at 2.88 Å, 2 Ce at 2.98 and 2.99 Å and 2 Cs at 3.63 and 3.66 Å"}, "lowest_mixture_of_other_formulas": [{"formula": "CsCeSe2", "space_group": "R-3m", "share_of_atoms": 0.485, "formation_energy_eV_per_atom": -2.023, "structure_is_by_analogy": true}, {"formula": "Cs2Pa2Se5", "space_group": "Cmce", "share_of_atoms": 0.273, "formation_energy_eV_per_atom": -1.666, "structure_is_from": "Alexandria"}, {"formula": "Ce2PaSe5", "space_group": "Pnma", "share_of_atoms": 0.242, "formation_energy_eV_per_atom": -2.037, "structure_is_by_analogy": true}], "energy_above_that_mixture_meV_per_atom": 15}, "notes_on_the_results": {"notes": ["The lowest orders that were compared lie within 1 meV per magnetic atom of each other, so in this method the crystal would order only below about 10 K, if at all, unless other pairs of spins couple more strongly.", "Through its 6 Se, Ce shares edges with 3 Ce and 3 Pa. Through its 6 Se, Pa shares edges with 6 Ce. That count leaves out Cs.", "The relaxed crystal is itself among the listed phases, one from Alexandria.", "The magnetic order is undecided, since the lowest states are too close to rank with confidence.", "The band gap runs from the top of the valence bands at Γ in the minority spin to the bottom of the conduction bands at the zone-boundary point k = (0, 0, 0.5) in the other. The least direct gap within one spin lies at the zone-boundary point k = (0.5, 0.5, −0.5). r²SCAN puts the filled 5f levels of protactinium too high and the empty ones too low, so the real gap may be much wider than r²SCAN's. Here k is in the reciprocal axes of the conventional cell."]}, "run_times": {"relaxation_and_ground_state": ["The learned potential PET-MAD, first guess at the structure, which DFT may not use (11 atoms): 8 s on 4 vCPUs (AMD EPYC).", "r²SCAN+rVV10 single point, 6 runs (11 atoms, spin-polarised): from 2.0 min (30 k-points, light settings) to 5.0 min (24 k-points) on 4 vCPUs (Intel Xeon), summing to 17 min.", "r²SCAN+rVV10 single point, 8 runs (spin-polarised): from 49 s (22 atoms, 21 k-points, light settings) to 2.4 min (11 atoms, 128 k-points) on 16 vCPUs, summing to 10 min.", "r²SCAN+rVV10 relaxation, 4 runs (spin-polarised): from 3.0 min (11 atoms, 100 k-points, 2 steps) to 5.6 min (22 atoms, 50 k-points, 2 steps) on 16 vCPUs (Intel Xeon), summing to 17 min.", "r²SCAN+rVV10 single point (11 atoms, 30 k-points, light settings): 18 s on 4 vCPUs (Intel Xeon).", "r²SCAN+rVV10 single point, 2 runs (22 atoms, 18 k-points, spin-polarised, light settings): 24 to 25 s each on 16 vCPUs (Intel Xeon).", "r²SCAN+rVV10 single point with band energies, 3 runs (11 atoms, spin-polarised): from 67 s (30 k-points, bands at 14 k-points) to 3.2 min (100 k-points, bands at 50 k-points) on 16 vCPUs (Intel Xeon), summing to 6.6 min.", "r²SCAN+rVV10+SOC single point with band energies, 2 runs (11 atoms, 30 k-points): 5.0 min (bands at 14 k-points) and 19 min (with a search for the band edges over many further k-points) on 16 vCPUs (Intel Xeon).", "Together these used 17 vCPU-hours."]}}